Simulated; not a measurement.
{"formula": "K2HfTe3O12", "space_group": "R-3m", "property": "spin–orbit splittings at the band edges", "method": {"name": "r²SCAN with spin–orbit coupling", "program": "dft", "known_error": "In our tests on 11 semiconductors with no atom heavier than tellurium, r²SCAN's split-off energies were typically 5% under the measured ones (in Carrier and Wei, arXiv:cond-mat/0403409), while its gaps are usually too narrow, and its spin splittings have had only one test against measurement (Sakano et al., arXiv:1205.3005)."}, "notes": ["The bands, and so the gap, were made self-consistent with spin–orbit coupling, with no atom moved.", "The crystal has an inversion, which with time reversal keeps every level twofold, so no band's spins are split.", "Coordinates of k are in the reciprocal axes of the conventional cell.", "The remaining notes are on the crystal's structure and ground state.", "The gap in r²SCAN is typically 20 to 30% too narrow, by our tests."], "values": {"r²SCAN_gap_without_the_coupling_eV": 2.42, "r²SCAN_gap_with_the_coupling_eV": 2.43, "valence_top_at": "near k = (0.17, 0, 1.42)", "conduction_bottom_at": "Γ", "valence_spin_splitting_meV": 0, "valence_spin_splitting_coefficient_α_eV_Å": 0, "conduction_spin_splitting_meV": 0, "conduction_spin_splitting_coefficient_α_eV_Å": 0}, "structure": {"cell": {"a": 7.213, "c": 17.996}, "sites": [["K", "6c", 0, 0, 0.3717], ["Hf", "3a", 0, 0, 0], ["Te", "9d", 0.5, 0, 0.5], ["O", "18h", 0.1318, 0.8682, 0.1883], ["O", "18h", 0.1352, 0.8648, 0.9349]], "relaxed_in": "r²SCAN", "starting_structure": "a calculated one from the Alexandria database"}, "ground_state": {"method": "r²SCAN", "program": "dft", "energy_above_hull_meV_per_atom": 0, "magnetic_order": "none"}, "notes_on_the_results": {"notes": ["Without the coupling, neither edge is a threefold level that lies clear of the other bands, so no split-off energy is given."]}, "run_times": {"this_property": ["r²SCAN+SOC single point with band energies (18 atoms, 50 k-points, with a search for the band edges over many further k-points): 11 s on 16 vCPUs (AMD EPYC)."]}}